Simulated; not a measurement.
{"formula": "NiPt", "space_group": "Cmm2", "property": "Bader charges", "method": {"name": "r²SCAN, with Bader's analysis of the density", "program": "our DFT code", "known_error": "In our tests on over 100 crystals, our DFT code's and VASP's mean charges of an element differed by 0.01 e in the median, and by about 0.3 e at most, in perchlorates, where our DFT code's match a calculation with all the electrons."}, "notes": ["Sites are numbered by element in the order of the structure's list, and are given only where an element's atoms differ by 0.05 e or more.", "A Bader charge is not an oxidation state: in a salt it's usually smaller, and in an alloy it also counts how the atoms share the space.", "Our own script averages the atoms' charges, and gives any maximum of the density on a bond between two like atoms of a non-metal or metalloid to those atoms.", "Electrons between the atoms, as in an electride, count as an atom's unless the density has a maximum there.", "The values leave out spin–orbit coupling.", "The remaining notes are on the crystal's structure and ground state.", "r²SCAN can give a metal moments that are too large, or that the real one lacks, and can choose the wrong order."], "caution": "The crystal's structure or ground state is in some doubt; see the notes after the results.", "structure": {"cell": {"a": 5.336, "b": 7.471, "c": 7.992}, "sites": [["Ni", "2a", 0, 0, 0], ["Ni", "2a", 0, 0, 0.3042], ["Ni", "2a", 0, 0, 0.647], ["Ni", "2b", 0, 0.5, 0.3177], ["Ni", "4c", 0.25, 0.25, 0.153], ["Pt", "2b", 0, 0.5, 0.0078], ["Pt", "2b", 0, 0.5, 0.6474], ["Pt", "4c", 0.25, 0.25, 0.4675], ["Pt", "4c", 0.25, 0.25, 0.8276]], "relaxed_in": "r²SCAN", "starting_structure": "a calculated one from the Alexandria database"}, "values": {"mean_charges_e": {"Ni": 0.33, "Pt": -0.33}, "charges_of_unlike_sites_e": {"Ni1": 0.32, "Ni2": 0.27, "Ni3": 0.5, "Ni4": 0.32, "Ni5": 0.27, "Pt1": -0.42, "Pt2": -0.17, "Pt3": -0.4, "Pt4": -0.28}, "mean_basin_volumes_Å3": {"Ni": 10.5, "Pt": 16.0}}, "ground_state": {"method": "r²SCAN", "program": "our DFT code", "energy_above_hull_meV_per_atom": 56, "magnetic_order": "ferromagnetic"}, "notes_on_the_results": {"notes": ["The remaining notes are on the crystal's structure and ground state.", "The crystal lies 56 meV per atom above another structure of this formula, one from the Materials Project in space group P4/mmm."]}, "run_times": {"this_property": ["Our DFT code, r²SCAN single point with Bader charges (12 atoms, 726 k-points, spin-polarised): 3.9 min on 16 vCPUs (AMD EPYC)."]}}